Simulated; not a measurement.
{"formula": "YAg3Ni4O12", "space_group": "Im-3", "property": "magnetic ordering temperature, exchange couplings and magnons", "method": {"name": "r²SCAN linear response, with a classical Monte Carlo", "program": "The DFT code and UppASD 6.0.2"}, "notes": ["The spins are turned slightly, with all the electrons free to relax, and the energy is mapped on E = −Σ J e·e over pairs of unit vectors, so a positive J favours parallel spins.", "The response leaves out the U with which the crystal was relaxed.", "The Curie–Weiss temperature is much rougher than an ordering temperature, and can have the wrong sign where couplings compete.", "A coupling's neighbours are the number of such pairs that an atom of its first site has, on average.", "The remaining notes are on the crystal's structure and ground state.", "r²SCAN+U can choose the wrong magnetic order, or give one to a crystal that really has none."], "caution": "Some of these results are doubtful; see the notes after them.", "structure": {"cell": {"a": 7.373}, "sites": [["Ag", "6b", 0, 0.5, 0.5], ["Y", "2a", 0, 0, 0], ["Ni", "8c", 0.25, 0.25, 0.25], ["O", "24g", 0, 0.1782, 0.2931]], "relaxed_in": "r²SCAN+U (U = 2.4 eV on Ni)", "starting_structure": "a calculated one from the Open Quantum Materials Database"}, "values": {"curie_temperature_K": 428, "mean_field_temperature_K": 649, "curie_weiss_temperature_K": 649, "model_keeps_the_order": true, "magnon_bandwidth_meV": 742, "spin_wave_stiffness_meV_Å2": 449, "exchange_stiffness_pJ_per_m": 3.6, "mean_spins_with_what_they_induce_μB": {"Ni": 1.0}, "chief_couplings": [{"pair": "Ni–Ni", "distance_Å": 3.69, "neighbours": 6, "J_meV": 30.5}, {"pair": "Ni–Ni", "distance_Å": 5.21, "neighbours": 6, "J_meV": -0.34}, {"pair": "Ni–Ni", "distance_Å": 5.21, "neighbours": 6, "J_meV": 0.05}, {"pair": "Ni–Ni", "distance_Å": 7.37, "neighbours": 6, "J_meV": -1.8}]}, "ground_state": {"method": "r²SCAN+U", "program": "dft", "energy_above_hull_meV_per_atom": 0, "magnetic_order": "ferromagnetic"}, "notes_on_the_results": {"notes": ["An oxide or a halide without a gap is often a false metal, whose couplings can be far from the real crystal's.", "In this calculation it is a metal.", "All of one atom's couplings add up to: Ni +168 meV. The model fades them out between 12 and 24 Å, and each sum is of the faded ones, though the chief couplings are given whole.", "In the model this order is stable against every small turn, so no spiral, canting or other order lies lower.", "Moments this small change their size as they turn, which the model leaves out, so the temperatures may be wrong by a factor of two or more.", "The magnons are from linear spin-wave theory without anisotropy. The higher magnons would be broadened by the electrons' spin flips. The model holds these small moments at a fixed size, so its magnons may be far off.", "The response is on a k-mesh of 512 points, with a smearing of 0.1 eV.", "A metal's distant couplings converge slowly. In our test on 142 metals of up to 16 atoms, by the force theorem, a k-mesh 1.5 times as fine, with the couplings faded out by 36 Å, changed the mean-field temperature by a median 1%. It changed those stiffnesses and magnon speeds that we would give as values by a median 3%, and one in ten by over 14%, and it reversed the order's stability against small turns in 9 of the metals.", "The remaining notes are on the crystal's structure and ground state.", "The Ni ions lie on a symmetry axis and, by a rough count from the net moment, may have their d level partly filled, and no run started from a Jahn–Teller distortion that alternates from ion to ion. So r²SCAN+U could have missed a gap that needs such a distortion, or an order of the orbitals or charges.", "The crystal comes out as a metal with its U, which suits insulators: a U favours moments, and an order of charges or orbitals that would open a gap can be missed."]}, "run_times": {"this_property": ["r²SCAN single point (20 atoms, 5×5×5 k-mesh, spin-polarised, light settings): 16 s on 4 vCPUs (AMD EPYC).", "r²SCAN single point with exchange couplings (20 atoms, 8×8×8 k-mesh, spin-polarised): 13 min on 8 vCPUs (Intel Xeon).", "UppASD, classical Heisenberg Monte Carlo temperature scan with the model's ground state and spin waves (4 spins and 2,376 couplings per cell, supercells of some thousands of spins): 4.6 min on 2 vCPUs (AMD EPYC).", "Together these used 1.8 vCPU-hours."]}}